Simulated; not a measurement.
{"formula": "Pb2EuS3", "space_group": "P-3m1", "property": "magnetic ground state among collinear orders", "method": {"name": "r²SCAN+rVV10", "program": "dft", "known_error": "On compounds whose moments are Eu's in our tests, it told rightly whether a magnet has a net moment or is an antiferromagnet in 40 of 65, gave a net moment to 25 of the 51 antiferromagnets, and gave moments to all 6 that have no magnetic order. Its competing phases and elements may have used any of our builds. Put on one zero, their energies agreed within 0.13 meV per atom in nine of ten, but about one magnetic run in fifty ended in another state."}, "notes": ["The moments are spins alone, and a site's is that within a sphere whose radius is about 0.4 of its atom's shortest bond.", "The values with spin–orbit coupling rest on a further run, with no atom moved and the spins started along c. All the others leave it out.", "The polarisation is averaged over about 0.1 eV.", "r²SCAN can make the volume of a compound of divalent Eu 5% too small."], "caution": "Some of these results are doubtful; see the notes after them.", "structure": {"cell": {"a": 4.191, "c": 10.284}, "sites": [["Pb", "2d", "1/3", "2/3", 0.3322], ["Eu", "1a", 0, 0, 0], ["S", "1b", 0, 0, 0.5], ["S", "2d", "1/3", "2/3", 0.8407]], "relaxed_in": "r²SCAN+rVV10", "starting_structure": "a calculated one from the Open Quantum Materials Database"}, "values": {"magnetic_order": "ferromagnetic", "kind_of_order_is_decided_in_this_method": false, "net_moment_μB_per_formula_unit": 7.0, "magnetisation_T": 0.52, "site_moments_μB": {"Eu": 6.79}, "spin_polarisation_at_fermi_level_percent": 99, "with_spin_orbit": {"sizes_of_spin_moments_μB": {"Eu": 6.72}, "net_spin_moment_μB_per_formula_unit": 6.91}, "without_it_on_the_same_k_points": {"sizes_of_spin_moments_μB": {"Eu": 6.78}, "net_spin_moment_μB_per_formula_unit": 6.99}, "list_of_orders": [{"order": "spins opposed in none of the Eu–Eu pairs at 4.19 Å and half at 10.28 Å", "energy_meV_per_magnetic_atom": -0.1}, {"order": "spins opposed in none of the Eu–Eu pairs at 4.19 Å and all at 10.28 Å", "energy_meV_per_magnetic_atom": -0.1}, {"order": "parallel spins", "energy_meV_per_magnetic_atom": 0}, {"order": "spins opposed in 2/3 of the Eu–Eu pairs at 4.19 Å and half at 10.28 Å", "energy_meV_per_magnetic_atom": 10.4}]}, "ground_state": {"method": "r²SCAN+rVV10", "program": "dft", "energy_above_hull_meV_per_atom": 15}, "notes_on_the_results": {"notes": ["By their coarse meshes of k-points, the list's energies can be several meV off.", "One spin's valence bands overlap the other's conduction bands, or nearly do, so the crystal isn't a half-metal. For that and for its polarisation, the Fermi level is found with no smearing, since smearing would put it beyond both of those edges.", "The magnetic order is undecided, since the lowest states are too close to rank with confidence. One of them has opposed spins and no net moment, and the values are for another.", "No state is clearly lower than this one, of those found from seven collinear starts. The list's distances and energies, per Eu, are from rougher runs with fewer k-points, on the structure relaxed from parallel spins. With the full k-points, and relaxed only where that promised a gain, the best other state lies 0.1 meV per Eu lower. That is so slight that parallel spins are shown by convention. The list leaves out further states, from +10.5 up.", "It isn't a half-metal: the minority spin has a gap of 1.45 eV, but the bands that touch have opposite spins. r²SCAN puts europium's filled 4f states too high, which often closes a gap, and then makes its magnetic order and spin polarisation unreliable. In that functional the crystal's electrons nearly fill whole bands, so the real one may well be a semiconductor.", "r²SCAN+rVV10 can choose the wrong magnetic order in a metal."]}}